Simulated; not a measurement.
{"formula": "BaRh2In", "space_group": "P6_3/mmc", "property": "relaxed structure and formation energy", "method": {"name": "r²SCAN", "program": "dft", "known_error": "On alloys and other crystals with few anions or none in our tests, it missed measured formation enthalpies by 0.05 eV per atom and volumes by 1.5% on average. Its competing phases and elements may have used any of our builds. Put on one zero, their energies agreed within 0.13 meV per atom in nine of ten, but about one magnetic run in fifty ended in another state."}, "notes": ["A learned potential took the relaxation's first steps, and DFT finished it. No distortion of lower symmetry was looked for, except any that an order of spins or orbitals brings, so the crystal may be unstable against one.", "In our tests the cohesive energies of 22 transition metals missed by 0.4 eV per atom on average, and a compound carries its elements' errors in proportion.", "The states at the Fermi level are averaged over about 0.1 eV.", "The formation energy is relative to bcc Ba, fcc Rh and tetragonal In."], "caution": "Some of these results are doubtful; see the notes after them.", "structure": {"cell": {"a": 4.644, "c": 11.108}, "sites": [["Ba", "2c", "1/3", "2/3", 0.25], ["Rh", "4f", "1/3", "2/3", 0.5171], ["In", "2a", 0, 0, 0]], "relaxed_in": "r²SCAN", "before_relaxation": {"source": "a calculated one from the Alexandria database", "space_group": "P6_3/mmc", "cell": {"a": 4.672, "c": 11.2}, "sites": [["Ba", "2c", "1/3", "2/3", 0.25], ["Rh", "4f", "1/3", "2/3", 0.5233], ["In", "2a", 0, 0, 0]]}}, "values": {"formation_energy_eV_per_atom": -0.395, "energy_above_hull_meV_per_atom": 13, "cohesive_energy_eV_per_atom": 4.22, "band_gap_eV": 0.0, "states_at_fermi_level_per_eV_per_atom": 0.85, "unenhanced_sommerfeld_coefficient_mJ_per_K2_per_mol_of_atoms": 2.0, "density_g_per_cm3": 7.33, "volume_Å3_per_atom": 25.94, "magnetic_order": "none", "dimensions_of_bonding": 3, "is_polar": false, "nearest_neighbours_Å": {"Rh–In": 2.69, "Ba–Rh": 2.97}, "neighbours": {"Ba": "8 Rh (2 at 2.97 and 6 at 3.73 Å, the nearest two 180° apart)", "Rh": "3 In at 2.69 Å, 3 Rh at 2.71 Å and 4 Ba (1 at 2.97 and 3 at 3.73 Å)", "In": "6 Rh at 2.69 Å"}, "shortest_distances_of_other_pairs_Å": {"Ba–In": 3.86}, "lowest_mixture_of_other_formulas": [{"formula": "Ba3Rh7In2", "space_group": "R-3m", "share_of_atoms": 0.536, "formation_energy_eV_per_atom": -0.326, "structure_is_from": "Alexandria"}, {"formula": "Ba3Rh4In4", "space_group": "I-43m", "share_of_atoms": 0.295, "formation_energy_eV_per_atom": -0.53, "structure_is_from": "OQMD"}, {"formula": "Ba4Rh9In6", "space_group": "R-3m", "share_of_atoms": 0.17, "formation_energy_eV_per_atom": -0.454, "structure_is_from": "our own calculations"}], "energy_above_that_mixture_meV_per_atom": 13}, "notes_on_the_results": {"notes": ["The hull is built from a list of measured and predicted phases of these elements, in the same method. Most of those were relaxed by a learned potential and then loosely by DFT, which in a few left the potential's cell as it was. Where a further search of such a phase's structure and magnetic order ended lower and lowers the hull, that result counts.", "Another structure of this formula, one from Alexandria in space group R-3m, lies 6 meV per atom below the crystal. That structure has a formation energy of −0.401 eV per atom and 26.0 Å³ per atom, and is listed with 4 atoms in its primitive cell. On its own mesh of k-points, that structure's gap is zero in r²SCAN.", "No lower state came from starting with parallel or opposed spins. The first, coarse run had moments, which died in the relaxation."]}, "run_times": {"relaxation_and_ground_state": ["The learned potential PET-MAD, first guess at the structure, which DFT may not use (8 atoms): 11 s on 4 vCPUs (Intel Xeon).", "r²SCAN single point, 9 runs (8 atoms): from 10 s (75 k-points, spin-polarised) to 28 s (256 k-points, spin-polarised, light settings) on 4 vCPUs (AMD EPYC), summing to 2.9 min.", "r²SCAN single point, 2 runs (16 atoms, 128 k-points, spin-polarised, light settings): 12 to 13 s each on 16 vCPUs (AMD EPYC).", "r²SCAN relaxation, 2 runs (8 atoms, 256 k-points, spin-polarised, 4 steps): 13 to 17 s each on 16 vCPUs (AMD EPYC).", "r²SCAN single point with band energies (8 atoms, 324 k-points, bands at 104 k-points): 28 s on 4 vCPUs (AMD EPYC).", "Together these used 29 vCPU-minutes."]}}